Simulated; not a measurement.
{"formula": "LaIBrF", "space_group": "R3m", "property": "electric field gradients and quadrupole couplings", "method": {"name": "r²SCAN+rVV10", "program": "dft", "known_error": "In our tests on 74 crystals, 83 quadrupole couplings of various elements lay typically 10% from the measured ones, and within 25% four times in five, though small ones can be far off."}, "notes": ["The gradients are for atoms at rest. Vzz is the tensor's principal value of largest size. A coupling is the size of eQVzz/h, for the isotope's tabulated quadrupole moment Q (Stone, IAEA, INDC(NDS)-0833, 2021).", "Spin–orbit coupling is left out, which can move the gradients at and beside I. In our tests it moved some heavy elements' by next to nothing, and Bi's in Bi₂Se₃ by over half.", "The remaining notes are on the crystal's structure and ground state.", "The gap of a halide in r²SCAN+rVV10 is typically 25 to 35% too narrow, by our tests.", "With spin–orbit coupling a gap in r²SCAN+rVV10 is usually too narrow, so it needn't be nearer the real one than the gap without."], "structure": {"cell": {"a": 4.243, "c": 22.305}, "sites": [["La", "3a", 0, 0, 0], ["I", "3a", 0, 0, 0.4342], ["Br", "3a", 0, 0, 0.2466], ["F", "3a", 0, 0, 0.6663]], "relaxed_in": "r²SCAN+rVV10", "starting_structure": "a calculated one from the Alexandria database"}, "values": {"sites": {"La": {"Vzz_1e21_V_per_m2": 12.4, "asymmetry": 0.0, "isotope": "139La", "quadrupole_coupling_size_MHz": 61.8, "highest_NQR_line_MHz": 13.2}, "I": {"Vzz_1e21_V_per_m2": 7.09, "asymmetry": 0.0, "isotope": "127I", "quadrupole_coupling_size_MHz": 118, "highest_NQR_line_MHz": 35.4}, "Br": {"Vzz_1e21_V_per_m2": 2.35, "asymmetry": 0.0, "Vzz_axis": "along c", "isotope": "79Br", "quadrupole_coupling_size_MHz": 17.5, "highest_NQR_line_MHz": 8.77}, "F": {"Vzz_1e21_V_per_m2": -5.19, "asymmetry": 0.0}}}, "ground_state": {"method": "r²SCAN+rVV10", "program": "dft", "energy_above_hull_meV_per_atom": 3, "magnetic_order": "none"}, "notes_on_the_results": {"notes": ["By Löwdin's projections, Br's p orbital along the axis of Vzz holds 1.78 electrons, and the two across it 1.80 each on average. These counts move charge from anions to cations, so they compare only between sites with like neighbours, and to about 0.03 electron. In our tests an imbalance of under 0.2 electron followed the gradient poorly."]}, "run_times": {"this_property": ["r²SCAN+rVV10 single point with electric field gradients (4 atoms, 392 k-points): 21 s on 4 vCPUs (Intel Xeon).", "r²SCAN+rVV10 single point (4 atoms, 392 k-points): 18 s on 4 vCPUs (Intel Xeon).", "Together these used 2.6 vCPU-minutes."]}}